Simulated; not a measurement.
{"formula": "SrTi(PO4)2", "space_group": "C2/c", "property": "shifts of the vibrations at Γ with pressure", "method": {"name": "harmonic modes at Γ, from force constants by perturbation theory in r²SCAN, in cells with 2% less and more volume, with the shape and atoms relaxed", "program": "The DFT code, with our own scripts for the modes and their slopes", "known_error": "In our tests on 14 insulators without moments, half of 62 measured slopes, all under 10 cm⁻¹ per GPa, were met within 0.4, and nine in ten within 1.1."}, "notes": ["A Grüneisen parameter is −d ln ν/d ln V, and a slope is that times the frequency over the bulk modulus, both at zero pressure and 0 K.", "In our tests, two codes' Grüneisen parameters differed by up to 0.15 for lines above 170 cm⁻¹, and mostly by up to 0.4 for those from 90 to 150, and none under 90 was compared. For a line near 90 cm⁻¹ that pressure softens fast, they were −5.9 and −4.4.", "Polar modes are taken at their transverse frequencies.", "The cell's angles change too, so the axes' changes needn't add up to the volume's.", "The remaining notes are on the crystal's structure and ground state.", "In a wide-gap oxide of Ti, V, Nb, Ta, Mo or W, the gap in r²SCAN is typically 0 to 15% below the measured edge of absorption, by our tests."], "structure": {"cell": {"a": 16.503, "b": 5.186, "c": 8.154, "beta": 116.66}, "sites": [["Sr", "4e", 0, 0.6839, 0.25], ["Ti", "4c", 0.25, 0.25, 0], ["P", "8f", 0.1422, 0.2375, 0.256], ["O", "8f", 0.0483, 0.2825, 0.1036], ["O", "8f", 0.1455, 0.0227, 0.8525], ["O", "8f", 0.1653, 0.4591, 0.3986], ["O", "8f", 0.2164, 0.2307, 0.1917]], "relaxed_in": "r²SCAN", "starting_structure": "a measured one from the Crystallography Open Database"}, "values": {"highest_mode_slope_cm-1_per_GPa": 5.2, "highest_mode_gruneisen_parameter": 0.29, "least_gruneisen_parameter_of_modes_from_50_cm-1": -0.25, "modes": [{"frequency_cm-1": 82, "symmetry": "Ag", "allowed_in": "Raman", "gruneisen_parameter": 0.0, "slope_cm-1_per_GPa": 0.0, "kinetic_energy_and_motion": "Sr 77%, O 20%"}, {"frequency_cm-1": 96, "symmetry": "Bu", "allowed_in": "infrared", "gruneisen_parameter": 1.8, "slope_cm-1_per_GPa": 2.6, "kinetic_energy_and_motion": "Sr 66%, O 16%"}, {"frequency_cm-1": 103, "symmetry": "Bg", "allowed_in": "Raman", "gruneisen_parameter": 0.8, "slope_cm-1_per_GPa": 1.2, "kinetic_energy_and_motion": "O 67%, P 17%, Sr 16%"}, {"frequency_cm-1": 107, "symmetry": "Bu", "allowed_in": "infrared", "gruneisen_parameter": 0.5, "slope_cm-1_per_GPa": 0.7, "kinetic_energy_and_motion": "O 48%, Ti 32%, P 19%"}, {"frequency_cm-1": 108, "symmetry": "Au", "allowed_in": "infrared", "gruneisen_parameter": 1.9, "slope_cm-1_per_GPa": 3.1, "kinetic_energy_and_motion": "Sr 60%, O 24%"}, {"frequency_cm-1": 123, "symmetry": "Bg", "allowed_in": "Raman", "gruneisen_parameter": 1.4, "slope_cm-1_per_GPa": 2.6, "kinetic_energy_and_motion": "Sr 93%"}, {"frequency_cm-1": 137, "symmetry": "Au", "allowed_in": "infrared", "gruneisen_parameter": 3.1, "slope_cm-1_per_GPa": 6.2, "kinetic_energy_and_motion": "O 61%, Ti 19%"}, {"frequency_cm-1": 138, "symmetry": "Bg", "allowed_in": "Raman", "gruneisen_parameter": 2.4, "slope_cm-1_per_GPa": 4.9, "kinetic_energy_and_motion": "Sr 53%, O 45%"}, {"frequency_cm-1": 142, "symmetry": "Au", "allowed_in": "infrared", "gruneisen_parameter": 0.3, "slope_cm-1_per_GPa": 0.7, "kinetic_energy_and_motion": "O 78%"}, {"frequency_cm-1": 148, "symmetry": "Ag", "allowed_in": "Raman", "gruneisen_parameter": 2.9, "slope_cm-1_per_GPa": 6.4, "kinetic_energy_and_motion": "O 78%, Sr 19%; turns PO₄ groups"}, {"frequency_cm-1": 150, "symmetry": "Bu", "allowed_in": "infrared", "gruneisen_parameter": 3.0, "slope_cm-1_per_GPa": 6.7, "kinetic_energy_and_motion": "Sr 59%, O 31%"}, {"frequency_cm-1": 151, "symmetry": "Bg", "allowed_in": "Raman", "gruneisen_parameter": 2.2, "slope_cm-1_per_GPa": 5.0, "kinetic_energy_and_motion": "O 62%, Sr 34%"}, {"frequency_cm-1": 163, "symmetry": "Ag", "allowed_in": "Raman", "gruneisen_parameter": 1.0, "slope_cm-1_per_GPa": 2.3, "kinetic_energy_and_motion": "O 76%, P 23%; shifts PO₄ groups"}, {"frequency_cm-1": 177, "symmetry": "Bu", "allowed_in": "infrared", "gruneisen_parameter": 0.68, "slope_cm-1_per_GPa": 1.8, "kinetic_energy_and_motion": "O 93%; turns PO₄ groups"}, {"frequency_cm-1": 185, "symmetry": "Au", "allowed_in": "infrared", "gruneisen_parameter": 0.14, "slope_cm-1_per_GPa": 0.4, "kinetic_energy_and_motion": "O 71%, P 22%"}, {"frequency_cm-1": 201, "symmetry": "Bg", "allowed_in": "Raman", "gruneisen_parameter": 2.31, "slope_cm-1_per_GPa": 6.9, "kinetic_energy_and_motion": "O 78%, P 21%; shifts PO₄ groups"}, {"frequency_cm-1": 202, "symmetry": "Bu", "allowed_in": "infrared", "gruneisen_parameter": 2.1, "slope_cm-1_per_GPa": 6.3, "kinetic_energy_and_motion": "O 80%; turns PO₄ groups"}, {"frequency_cm-1": 222, "symmetry": "Ag", "allowed_in": "Raman", "gruneisen_parameter": 1.01, "slope_cm-1_per_GPa": 3.4, "kinetic_energy_and_motion": "O 76%, P 23%; shifts PO₄ groups"}, {"frequency_cm-1": 236, "symmetry": "Au", "allowed_in": "infrared", "gruneisen_parameter": -0.25, "slope_cm-1_per_GPa": -0.9, "kinetic_energy_and_motion": "O 42%, Ti 41%, P 17%"}, {"frequency_cm-1": 241, "symmetry": "Au", "allowed_in": "infrared", "gruneisen_parameter": 0.44, "slope_cm-1_per_GPa": 1.6, "kinetic_energy_and_motion": "O 94%; turns PO₄ groups"}, {"frequency_cm-1": 242, "symmetry": "Ag", "allowed_in": "Raman", "gruneisen_parameter": 0.75, "slope_cm-1_per_GPa": 2.7, "kinetic_energy_and_motion": "O 77%, P 22%; shifts PO₄ groups"}, {"frequency_cm-1": 249, "symmetry": "Bu", "allowed_in": "infrared", "gruneisen_parameter": 1.43, "slope_cm-1_per_GPa": 5.3, "kinetic_energy_and_motion": "O 89%; turns PO₄ groups"}, {"frequency_cm-1": 252, "symmetry": "Bg", "allowed_in": "Raman", "gruneisen_parameter": 0.95, "slope_cm-1_per_GPa": 3.5, "kinetic_energy_and_motion": "O 88%"}, {"frequency_cm-1": 277, "symmetry": "Ag", "allowed_in": "Raman", "gruneisen_parameter": 0.1, "slope_cm-1_per_GPa": 0.4, "kinetic_energy_and_motion": "O 99%; turns PO₄ groups"}, {"frequency_cm-1": 284, "symmetry": "Bu", "allowed_in": "infrared", "gruneisen_parameter": 0.62, "slope_cm-1_per_GPa": 2.6, "kinetic_energy_and_motion": "Ti 57%, O 41%"}, {"frequency_cm-1": 284, "symmetry": "Bg", "allowed_in": "Raman", "gruneisen_parameter": 0.97, "slope_cm-1_per_GPa": 4.1, "kinetic_energy_and_motion": "O 72%, P 26%; shifts PO₄ groups"}, {"frequency_cm-1": 291, "symmetry": "Bu", "allowed_in": "infrared", "gruneisen_parameter": 0.78, "slope_cm-1_per_GPa": 3.4, "kinetic_energy_and_motion": "Ti 65%, O 30%"}, {"frequency_cm-1": 297, "symmetry": "Au", "allowed_in": "infrared", "gruneisen_parameter": 0.88, "slope_cm-1_per_GPa": 3.9, "kinetic_energy_and_motion": "Ti 61%, O 37%"}, {"frequency_cm-1": 299, "symmetry": "Au", "allowed_in": "infrared", "gruneisen_parameter": 0.39, "slope_cm-1_per_GPa": 1.7, "kinetic_energy_and_motion": "O 52%, Ti 43%"}, {"frequency_cm-1": 317, "symmetry": "Bg", "allowed_in": "Raman", "gruneisen_parameter": 0.9, "slope_cm-1_per_GPa": 4.2, "kinetic_energy_and_motion": "O 89%"}, {"frequency_cm-1": 364, "symmetry": "Ag", "allowed_in": "Raman", "gruneisen_parameter": 1.15, "slope_cm-1_per_GPa": 6.2, "kinetic_energy_and_motion": "O 82%, P 18%"}, {"frequency_cm-1": 365, "symmetry": "Au", "allowed_in": "infrared", "gruneisen_parameter": 0.47, "slope_cm-1_per_GPa": 2.5, "kinetic_energy_and_motion": "O 71%, Ti 27%"}, {"frequency_cm-1": 405, "symmetry": "Bu", "allowed_in": "infrared", "gruneisen_parameter": 0.44, "slope_cm-1_per_GPa": 2.7, "kinetic_energy_and_motion": "O 99%; bends PO₄ groups"}, {"frequency_cm-1": 409, "symmetry": "Ag", "allowed_in": "Raman", "gruneisen_parameter": 0.67, "slope_cm-1_per_GPa": 4.0, "kinetic_energy_and_motion": "O 97%; bends PO₄ groups"}, {"frequency_cm-1": 410, "symmetry": "Bg", "allowed_in": "Raman", "gruneisen_parameter": 0.5, "slope_cm-1_per_GPa": 3.0, "kinetic_energy_and_motion": "O 98%; bends PO₄ groups"}, {"frequency_cm-1": 418, "symmetry": "Au", "allowed_in": "infrared", "gruneisen_parameter": 0.69, "slope_cm-1_per_GPa": 4.3, "kinetic_energy_and_motion": "O 96%; bends PO₄ groups"}, {"frequency_cm-1": 434, "symmetry": "Ag", "allowed_in": "Raman", "gruneisen_parameter": 0.63, "slope_cm-1_per_GPa": 4.0, "kinetic_energy_and_motion": "O 98%; bends PO₄ groups"}, {"frequency_cm-1": 455, "symmetry": "Bu", "allowed_in": "infrared", "gruneisen_parameter": 0.37, "slope_cm-1_per_GPa": 2.5, "kinetic_energy_and_motion": "Ti 55%, O 41%"}, {"frequency_cm-1": 459, "symmetry": "Bg", "allowed_in": "Raman", "gruneisen_parameter": 0.62, "slope_cm-1_per_GPa": 4.2, "kinetic_energy_and_motion": "O 100%; bends PO₄ groups"}, {"frequency_cm-1": 469, "symmetry": "Bu", "allowed_in": "infrared", "gruneisen_parameter": 0.76, "slope_cm-1_per_GPa": 5.3, "kinetic_energy_and_motion": "O 87%; bends PO₄ groups"}, {"frequency_cm-1": 482, "symmetry": "Au", "allowed_in": "infrared", "gruneisen_parameter": 0.61, "slope_cm-1_per_GPa": 4.4, "kinetic_energy_and_motion": "O 68%, Ti 26%; bends PO₄ groups"}, {"frequency_cm-1": 520, "symmetry": "Bu", "allowed_in": "infrared", "gruneisen_parameter": 0.15, "slope_cm-1_per_GPa": 1.1, "kinetic_energy_and_motion": "O 68%, P 29%; bends PO₄ groups"}, {"frequency_cm-1": 531, "symmetry": "Au", "allowed_in": "infrared", "gruneisen_parameter": 0.27, "slope_cm-1_per_GPa": 2.1, "kinetic_energy_and_motion": "O 67%, P 20%; bends PO₄ groups"}, {"frequency_cm-1": 539, "symmetry": "Ag", "allowed_in": "Raman", "gruneisen_parameter": 0.13, "slope_cm-1_per_GPa": 1.0, "kinetic_energy_and_motion": "O 69%, P 31%; bends PO₄ groups"}, {"frequency_cm-1": 550, "symmetry": "Bg", "allowed_in": "Raman", "gruneisen_parameter": 0.24, "slope_cm-1_per_GPa": 1.9, "kinetic_energy_and_motion": "O 74%, P 25%; bends PO₄ groups"}, {"frequency_cm-1": 570, "symmetry": "Ag", "allowed_in": "Raman", "gruneisen_parameter": 0.12, "slope_cm-1_per_GPa": 1.1, "kinetic_energy_and_motion": "O 68%, P 32%; bends PO₄ groups"}, {"frequency_cm-1": 579, "symmetry": "Bg", "allowed_in": "Raman", "gruneisen_parameter": 0.13, "slope_cm-1_per_GPa": 1.1, "kinetic_energy_and_motion": "O 70%, P 30%; bends PO₄ groups"}, {"frequency_cm-1": 586, "symmetry": "Au", "allowed_in": "infrared", "gruneisen_parameter": 0.22, "slope_cm-1_per_GPa": 1.9, "kinetic_energy_and_motion": "O 64%, P 28%; bends PO₄ groups"}, {"frequency_cm-1": 589, "symmetry": "Bu", "allowed_in": "infrared", "gruneisen_parameter": 0.25, "slope_cm-1_per_GPa": 2.2, "kinetic_energy_and_motion": "O 66%, P 24%; bends PO₄ groups"}, {"frequency_cm-1": 630, "symmetry": "Bg", "allowed_in": "Raman", "gruneisen_parameter": 0.37, "slope_cm-1_per_GPa": 3.4, "kinetic_energy_and_motion": "O 62%, P 38%; bends PO₄ groups"}, {"frequency_cm-1": 641, "symmetry": "Ag", "allowed_in": "Raman", "gruneisen_parameter": 0.45, "slope_cm-1_per_GPa": 4.3, "kinetic_energy_and_motion": "O 76%, P 24%; bends PO₄ groups"}, {"frequency_cm-1": 647, "symmetry": "Bu", "allowed_in": "infrared", "gruneisen_parameter": 0.33, "slope_cm-1_per_GPa": 3.1, "kinetic_energy_and_motion": "O 60%, P 28%; bends PO₄ groups"}, {"frequency_cm-1": 690, "symmetry": "Au", "allowed_in": "infrared", "gruneisen_parameter": 0.39, "slope_cm-1_per_GPa": 4.0, "kinetic_energy_and_motion": "O 66%, P 18%, Ti 16%; bends PO₄ groups"}, {"frequency_cm-1": 927, "symmetry": "Au", "allowed_in": "infrared", "gruneisen_parameter": 0.34, "slope_cm-1_per_GPa": 4.6, "kinetic_energy_and_motion": "O 58%, P 41%; stretches P–O antisymmetrically"}, {"frequency_cm-1": 927, "symmetry": "Bu", "allowed_in": "infrared", "gruneisen_parameter": 0.34, "slope_cm-1_per_GPa": 4.6, "kinetic_energy_and_motion": "O 57%, P 41%; stretches P–O antisymmetrically"}, {"frequency_cm-1": 946, "symmetry": "Bg", "allowed_in": "Raman", "gruneisen_parameter": 0.35, "slope_cm-1_per_GPa": 5.0, "kinetic_energy_and_motion": "O 63%, P 37%; stretches P–O antisymmetrically"}, {"frequency_cm-1": 949, "symmetry": "Ag", "allowed_in": "Raman", "gruneisen_parameter": 0.34, "slope_cm-1_per_GPa": 4.7, "kinetic_energy_and_motion": "O 63%, P 37%; stretches P–O antisymmetrically"}, {"frequency_cm-1": 949, "symmetry": "Bu", "allowed_in": "infrared", "gruneisen_parameter": 0.34, "slope_cm-1_per_GPa": 4.8, "kinetic_energy_and_motion": "O 65%, P 34%; stretches P–O antisymmetrically"}, {"frequency_cm-1": 964, "symmetry": "Ag", "allowed_in": "Raman", "gruneisen_parameter": 0.38, "slope_cm-1_per_GPa": 5.4, "kinetic_energy_and_motion": "O 69%, P 31%; stretches P–O antisymmetrically"}, {"frequency_cm-1": 973, "symmetry": "Au", "allowed_in": "infrared", "gruneisen_parameter": 0.31, "slope_cm-1_per_GPa": 4.4, "kinetic_energy_and_motion": "O 59%, P 39%; stretches P–O antisymmetrically"}, {"frequency_cm-1": 1000, "symmetry": "Bg", "allowed_in": "Raman", "gruneisen_parameter": 0.26, "slope_cm-1_per_GPa": 3.9, "kinetic_energy_and_motion": "O 98%; stretches P–O symmetrically"}, {"frequency_cm-1": 1007, "symmetry": "Au", "allowed_in": "infrared", "gruneisen_parameter": 0.23, "slope_cm-1_per_GPa": 3.4, "kinetic_energy_and_motion": "O 95%; stretches P–O"}, {"frequency_cm-1": 1016, "symmetry": "Bu", "allowed_in": "infrared", "gruneisen_parameter": 0.21, "slope_cm-1_per_GPa": 3.2, "kinetic_energy_and_motion": "O 91%; stretches P–O"}, {"frequency_cm-1": 1042, "symmetry": "Ag", "allowed_in": "Raman", "gruneisen_parameter": 0.2, "slope_cm-1_per_GPa": 3.0, "kinetic_energy_and_motion": "O 95%; stretches P–O"}, {"frequency_cm-1": 1106, "symmetry": "Bu", "allowed_in": "infrared", "gruneisen_parameter": 0.32, "slope_cm-1_per_GPa": 5.3, "kinetic_energy_and_motion": "O 59%, P 41%; stretches P–O antisymmetrically"}, {"frequency_cm-1": 1116, "symmetry": "Au", "allowed_in": "infrared", "gruneisen_parameter": 0.35, "slope_cm-1_per_GPa": 5.7, "kinetic_energy_and_motion": "O 58%, P 42%; stretches P–O antisymmetrically"}, {"frequency_cm-1": 1142, "symmetry": "Bg", "allowed_in": "Raman", "gruneisen_parameter": 0.3, "slope_cm-1_per_GPa": 5.2, "kinetic_energy_and_motion": "O 60%, P 40%; stretches P–O antisymmetrically"}, {"frequency_cm-1": 1163, "symmetry": "Bg", "allowed_in": "Raman", "gruneisen_parameter": 0.13, "slope_cm-1_per_GPa": 2.3, "kinetic_energy_and_motion": "O 68%, P 32%; stretches P–O antisymmetrically"}, {"frequency_cm-1": 1192, "symmetry": "Ag", "allowed_in": "Raman", "gruneisen_parameter": 0.29, "slope_cm-1_per_GPa": 5.2, "kinetic_energy_and_motion": "O 58%, P 42%; stretches P–O antisymmetrically"}], "bulk_modulus_GPa": 67, "percent_change_of_axes_for_1_percent_of_volume": {"a": 0.58, "b": 0.06, "c": 0.46}}, "ground_state": {"method": "r²SCAN", "program": "dft", "energy_above_hull_meV_per_atom": 0, "magnetic_order": "none"}, "notes_on_the_results": {"notes": ["A separate calculation of its harmonic spectrum, by frozen waves, found no imaginary mode at its own wavevectors."]}, "run_times": {"this_property": ["r²SCAN relaxation in a fixed cell, 7 runs (24 atoms, 135 k-points): from 20 s (4 steps) to 31 s (6 steps) on 16 vCPUs (AMD EPYC), summing to 2.8 min.", "r²SCAN DFPT Γ-point phonons with their ground state, 3 runs (24 atoms, 36 k-points): 36 to 44 s each on 16 vCPUs (AMD EPYC), summing to 2.0 min.", "Together these used 77 vCPU-minutes."]}}